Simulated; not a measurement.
{"formula": "Nb2V4Sn3C3", "space_group": "C2/c", "property": "plasma frequency and Fermi velocity", "method": {"name": "r²SCAN", "program": "The DFT code and BoltzTraP2 26.3.1", "known_error": "In our tests on 28 metals, its plasma frequencies missed the measured ones by 13% in the median and were mostly too high, most of all in the magnets Fe and FeSn, at 1.7 and 2.6 times the measured."}, "notes": ["BoltzTraP2 interpolated the bands from 3634 irreducible k-points. The sums over the Fermi surface are at 300 K, without spin–orbit coupling. The plasma frequency is Drude's, unscreened. All electrons are taken to have one mean free path λ, which isn't calculated. Correlations that make electrons heavier are left out.", "These are the figures of the magnetic order that is given, and can change much with that order.", "The remaining notes are on the crystal's structure and ground state.", "r²SCAN puts grey tin, the reference for Sn, about 0.1 eV per atom too far below white tin, the metal (against the real difference in Mehl et al., arXiv:2010.07168). So a metal's formation energy can be about 0.1 eV too high for each Sn atom, as our fit to measured intermetallics also finds, with a wide scatter. That changes its energy above the hull only where elemental Sn is a competing phase.", "r²SCAN can give a metal moments that are too large, or that the real one lacks, and can choose the wrong order."], "values": {"plasma_frequency_eV": 2.85, "rms_fermi_velocity_1e5_m_per_s": 3.01, "resistivity_times_mean_free_path_1e-16_ohm_m2": 20.9, "lowest_plasma_frequency_eV": 1.75, "highest_plasma_frequency_eV": 3.33, "resistivity_times_mean_free_path_along_best_axis_1e-16_ohm_m2": 15.6, "resistivity_times_mean_free_path_along_worst_axis_1e-16_ohm_m2": 50.6}, "structure": {"cell": {"a": 9.481, "b": 5.468, "c": 13.666, "beta": 103.36}, "sites": [["Nb", "8f", 0.0545, 0.0829, 0.9148], ["V", "8f", 0.1088, 0.4165, 0.0766], ["V", "8f", 0.2246, 0.4165, 0.4235], ["Sn", "4e", 0, 0.5624, 0.25], ["Sn", "8f", 0.1772, 0.0936, 0.2502], ["C", "4c", 0.25, 0.25, 0], ["C", "8f", 0.0854, 0.2568, 0.5]], "relaxed_in": "r²SCAN", "starting_structure": "a calculated one from the Open Quantum Materials Database"}, "ground_state": {"method": "r²SCAN", "program": "dft", "energy_above_hull_meV_per_atom": 45, "magnetic_order": "antiferromagnetic"}, "notes_on_the_results": {"notes": ["The plasma frequency is 3.33 eV along b, 3.19 along a and 1.75 normal to the ab plane, with a root mean square of 2.85. On their own k-mesh, these sums have 0.49 states per eV and atom at the Fermi level.", "The resistivity times λ is 15.6 × 10⁻¹⁶ Ω m² along b, 16.8 along a and 50.6 normal to the ab plane, with a harmonic mean of 20.9."]}, "run_times": {"this_property": ["r²SCAN single point with band energies, 18 runs (24 atoms, 288 k-points, spin-polarised): from 4.0 min (bands at 320 k-points) to 11 min (bands at 454 k-points) on 16 vCPUs (Intel Xeon), summing to 2.1 h.", "BoltzTraP2, band interpolation and Boltzmann transport, 4 runs (24 atoms, 24 bands): from 4 s (70 irreducible k-points) to 9 s (1,214 irreducible k-points) on 4 vCPUs (AMD EPYC), summing to 23 s.", "BoltzTraP2, band interpolation and Boltzmann transport (24 atoms, 24 bands, 3,634 irreducible k-points): 45 s on 32 vCPUs (Intel Xeon).", "Together these used 35 vCPU-hours."]}}